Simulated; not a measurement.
{"formula": "Tl3FeO6", "space_group": "Cmc2_1", "property": "orbital make-up of the electronic states", "method": {"name": "r²SCAN, with Löwdin's projections of the states", "program": "our DFT code", "known_error": "In our tests on 61 crystals, our DFT code and VASP agreed within 0.05 eV on a centre and 1 point on a share nine times in ten, but another choice of orbitals often changes a share by 10 to 60% of itself, and typically moves a centre by 0.1 eV, or by 0.3 for an early metal's d and 0.7 for a metal's p."}, "notes": ["Our DFT code projects the states on free atoms' orbitals, made orthogonal by Löwdin's method, and our own script averages over energy, so counts and shares are approximate.", "A shell's centre is the mean energy of the middle 80% of its filled states, over all its element's atoms, and its marks are the means around their 10% and 90% points. Its count includes its share of the bonds, so a formally empty shell has one too.", "What a shell has below the lowest energy that is counted, as in the 2s bands of N, O and F, is left out, so its count can be short.", "Energies are from the Fermi level, and states are counted down to −12 eV, or −17 for Tl 6s. A shell may have gaps between its marks, so its centre is a mean and needn't be a level. Weight in a distant band can pull a mark far out, and the centre too.", "Densities of states are of both spins, and are converged to about 5%, except beside narrow peaks and in dips. Those at the Fermi level are averaged over about 0.1 eV, so beside a steep edge they take in its tail.", "The rest of the states lies in shells that aren't named, such as most elements' outer s, or in no orbital, as between the atoms. Most metals' empty p shells aren't projected on, so their neighbours' counts and shares take in part of that weight.", "These states are calculated without spin–orbit coupling, which would split Tl 6p.", "The remaining notes are on the crystal's structure and ground state.", "Without a U, r²SCAN can turn an insulating oxide or halide with moments into a metal.", "r²SCAN can give a metal moments that are too large, or that the real one lacks, and can choose the wrong order."], "values": {"filled_shells": {"Tl 6s": {"electrons_per_atom": 0.8, "centre_eV": -5.73, "lower_mark_eV": -6.5, "upper_mark_eV": -3.4}, "Tl 6p": {"electrons_per_atom": 0.7, "centre_eV": -3.45, "lower_mark_eV": -6.2, "upper_mark_eV": -1.7}, "Fe 3d": {"electrons_per_atom": 5.8, "centre_eV": -3.71, "lower_mark_eV": -5.8, "upper_mark_eV": -0.7}, "O 2p": {"electrons_per_atom": 4.9, "centre_eV": -2.76, "lower_mark_eV": -6.1, "upper_mark_eV": -0.8}}, "states_at_the_fermi_level_per_eV_per_atom": null, "mean_states_per_eV_per_atom_in_ranges_from_the_fermi_level": {"−1.5 to 0 eV": 0.66, "−0.3 to 0 eV": null, "0 to 0.3 eV": 0.011, "0 to 1.5 eV": 0.032}, "shares_at_the_fermi_level_percent": {"O 2p": 68, "Fe 3d": 26, "Tl 6s": 1, "Tl 6p": 1, "the rest": 4}, "states_at_the_fermi_level_per_eV_per_atom_of_its_element": null}, "structure": {"cell": {"a": 8.922, "b": 10.848, "c": 5.641}, "sites": [["Tl", "4a", 0, 0.1008, 0], ["Tl", "8b", 0.2, 0.3864, 0.0406], ["Fe", "4a", 0, 0.3201, 0.5376], ["O", "4a", 0, 0.2719, 0.2112], ["O", "4a", 0, 0.488, 0.4969], ["O", "8b", 0.1558, 0.2582, 0.7214], ["O", "8b", 0.1608, 0.0081, 0.2767]], "relaxed_in": "r²SCAN", "starting_structure": "a calculated one from the Open Quantum Materials Database"}, "ground_state": {"method": "r²SCAN", "program": "our DFT code", "energy_above_hull_meV_per_atom": 75, "magnetic_order": "antiferromagnetic"}, "notes_on_the_results": {"notes": ["No value is given for the states at the Fermi level, since the states vary too steeply with energy there for an average to describe them.", "No mean is given from −0.3 to 0 eV, since so many states lie near the range's far end that the table's steps of 0.05 eV, with a slight error in the Fermi level, could change it by over a tenth.", "Within 1.5 eV of the Fermi level the density of states, per eV and atom and averaged over about 0.1 eV, is highest (1.04) at −1.05 eV. Within 1.5 eV of the Fermi level it is lowest (0.011) at +0.20 eV."]}, "run_times": {"this_property": ["Our DFT code, r²SCAN single point with density of states (40 atoms, 5×5×5 k-mesh, 10×10×10 k-mesh for the density of states, spin-polarised): 13 min on 16 vCPUs (Intel Xeon)."]}}